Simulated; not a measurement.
{"formula": "NiMn2S4", "space_group": "Fd-3m", "property": "optical response and colour of a metal", "method": {"name": "r²SCAN", "program": "dft", "known_error": "In our tests on 21 metals, its reflectance near 633 nm missed the measured one by 4 percentage points in the median, but by 19 to 28 in copper, TiN and AuAl₂, and in an earlier test by 38 in VN."}, "notes": ["The spectrum is that of independent particles, without local fields or spin–orbit coupling. The free electrons' damping isn't calculated, but taken as 0.1 eV. The transitions between bands are smeared by 0.1 eV, and their lifetimes, which would smooth peaks and dips, are left out.", "A reflectance is a flat surface's at normal incidence, and the colour is that of its mirror reflection in daylight. They and ε are means over polarisations. The film is free-standing and has that mean ε, and the sunlight is AM1.5G. The sphere is far smaller than the wavelength, and a value for a range is a mean over photon energy. The dip is the lowest clear local minimum from 390 to 750 nm, and its place is only rough.", "These are the figures of the magnetic order that is given, and can change much with that order. The plasma energy and colour can be far off if the moments are false.", "The lowest plasmon is taken as the first energy at which ε₁ rises through zero with an ε₂ under 2, or under 5 if that zero is sharp. The strongest peak of energy loss can lie far higher. Over 8 eV ε₁ often grazes zero, so the plasmon can be many eV wide, and another zero could have counted. Its energy hasn't been tested against measurement.", "The remaining notes are on the crystal's structure and ground state.", "Without a U, r²SCAN can turn an insulating sulfide or selenide with moments into a metal, as r²SCAN did GaV₄S₈ in our tests, though most such metals had no gap in HSE06 either.", "r²SCAN can give a metal moments that are too large, or that the real one lacks, and can choose the wrong order."], "caution": "The crystal's structure or ground state is in some doubt; see the notes after the results.", "values": {"unscreened_plasma_energy_of_free_electrons_eV": 2.55, "lowest_plasmon_eV": 20.9, "interband_onset_eV": null, "reflectance_percent": {"450 nm": 41, "550 nm": 30, "633 nm": 33, "650 nm": 33}, "permittivity_at_633_nm": {"ε1": 3.1, "ε2": 7.8}, "dip_in_reflectance": {"wavelength_nm": 540, "reflectance_percent": 30}, "interband_ε2": {"0.5 eV": 40, "0.75 eV": 31, "1 eV": 21, "1.25 eV": 15, "1.5 eV": 11, "2 eV": 7.8, "3 eV": 8.5, "5 eV": 4.4}, "colour_CIELAB": {"L*": 63, "a*": 5, "b*": -10, "C*": 11}, "sunlight_absorbed_by_an_opaque_piece_percent": 55, "daylight_through_a_10_nm_film_percent": 47, "absorption_of_a_small_sphere_in_water_um2_per_um3": {"400 to 700 nm": 18, "700 to 1350 nm": 11}, "mean_interband_ε2_from_800_to_2500_nm": 22}, "structure": {"origin_choice": 2, "cell": {"a": 9.809}, "sites": [["Ni", "8a", 0.125, 0.125, 0.125], ["Mn", "16d", 0.5, 0.5, 0.5], ["S", "32e", 0.2543, 0.2543, 0.2543]], "relaxed_in": "r²SCAN", "starting_structure": "a calculated one, made by putting other elements into a structure from the Materials Project or the Crystallography Open Database and relaxing it with the learned potential PET-OMat"}, "ground_state": {"method": "r²SCAN", "program": "dft", "energy_above_hull_meV_per_atom": 3, "magnetic_order": "ferrimagnetic"}, "notes_on_the_results": {"notes": ["The mean ε₁ first rises through zero at 1.64 eV, but with an ε₂ of 8.8 that is too damped to count as a plasmon. The lowest zero that is sharp, or has little loss, is the plasmon at 20.90 eV.", "Up to 8 eV, the mean ε₂ of the transitions between bands has a local peak of 13 at 2.6 eV. It is already over 1 at 0.3 eV, the lowest energy that is looked at, so no onset is given. A clear window, in which it stays under 1 just above the plasmon, is looked for only where the plasmon lies under 5 eV.", "Between 0.5 and 5 eV, a small sphere of it in water absorbs with its most prominent peak at 4.88 eV, where its cross-section for each volume is 72 μm² per μm³ and ε is −0.10 + 4.8i. The sphere's plasmon needs ε₁ near −3.5 and a small ε₂.", "The remaining notes are on the crystal's structure and ground state.", "Learned potentials relaxed some other structures of this formula and put them higher, and DFT didn't calculate them, so one may still be lower."]}, "run_times": {"this_property": ["r²SCAN single point with independent-particle optics (14 atoms, 7×7×7 k-mesh, 180 bands, k·p interpolation between the k-points, spin-polarised): 2.0 min on 4 vCPUs (AMD EPYC)."]}}